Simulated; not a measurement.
{"formula": "Sc2W3O12", "space_group": "Pbcn", "property": "Seebeck coefficient against doping and temperature", "of": {"carriers": "electrons"}, "method": {"name": "Boltzmann equation at a constant relaxation time, on HSE06's bands without spin–orbit coupling, as our own script fitted them to its levels and r²SCAN's", "program": "The DFT code and BoltzTraP2 26.3.1", "known_error": "In our only tests with gaps over 1 eV in r²SCAN, on three oxides and TiCoSb, whose gaps reach 2.2 eV, it fell short of all 14 measured coefficients, typically by a third. Those tests were with spin–orbit coupling. Our checks add no k-points between the lines that a note describes, so a value can occasionally be off by several times what they show, above all where many bands cross near an edge, as in a supercell."}, "notes": ["Each mass is that of one parabolic band with as many electrons and the same conductivity or Seebeck coefficient.", "The values without an axis are for grains of all orientations side by side.", "While one sign of carrier conducts, the coefficient depends on how the relaxation time changes with energy, and not on its length. The second set of values has scattering in proportion to the density of states, which in doped crystals missed measurements by more, nearly always falling short, and sometimes had the wrong sign.", "The highest power factor is sought among the dopings of 10¹⁷ to 10²¹ per cm³ that give the coefficient the carriers' own sign, and leave the Fermi level within 0.5 eV of the gap.", "Doping only moves the Fermi level in the static crystal's bands, which is crude at 10²¹ per cm³. Phonon drag and polarons are left out, and whether the crystal can be so doped or so heated isn't calculated.", "The remaining notes are on the crystal's structure and ground state.", "In a wide-gap oxide of Ti, V, Nb, Ta, Mo or W, the gap in r²SCAN is typically 0 to 15% below the measured edge of absorption, by our tests."], "caution": "Some of these results are doubtful; see the notes after them.", "values": {"net_doping_per_cm3": [1e+18, 1e+19, 1e+20, 1e+21], "seebeck_coefficient_microvolt_per_K": {"300 K": [-608, -410, -215, -62], "600 K": [-688, -490, -294, -112], "900 K": [-735, -537, -340, -149]}, "seebeck_coefficient_with_scattering_by_density_of_states_microvolt_per_K": {"300 K": [-575, -377, -180, 0], "600 K": [-638, -439, -241, -50], "900 K": [-684, -486, -288, -94]}, "seebeck_coefficient_by_axis_microvolt_per_K": {"a": {"300 K": [-724, -530, -365, -156], "600 K": [-807, -608, -408, -189], "900 K": [-812, -613, -413, -205]}, "b": {"300 K": [-605, -407, -210, -44], "600 K": [-676, -477, -280, -95], "900 K": [-722, -524, -326, -136]}, "c": {"300 K": [-605, -407, -211, -51], "600 K": [-679, -480, -284, -99], "900 K": [-724, -526, -328, -137]}}, "conductivity_over_relaxation_time_1e18_per_ohm_m_s": {"300 K": [0.019, 0.19, 1.9, 13], "600 K": [0.014, 0.13, 1.3, 9.7], "900 K": [0.0093, 0.092, 0.9, 7.2]}, "conductivity_over_relaxation_time_by_axis_1e18_per_ohm_m_s": {"a": {"300 K": [0.0016, 0.016, 0.17, 5.1], "600 K": [0.0035, 0.035, 0.37, 4.6], "900 K": [0.0038, 0.038, 0.38, 3.9]}, "b": {"300 K": [0.028, 0.28, 2.7, 17], "600 K": [0.018, 0.18, 1.8, 12], "900 K": [0.012, 0.12, 1.2, 8.8]}, "c": {"300 K": [0.027, 0.27, 2.7, 18], "600 K": [0.019, 0.18, 1.8, 12], "900 K": [0.012, 0.12, 1.2, 9.0]}}, "fermi_level_above_the_conduction_band_bottom_eV": {"300 K": [-0.12, -0.06, 0.0, 0.12], "600 K": [-0.31, -0.19, -0.07, 0.08], "900 K": [-0.52, -0.34, -0.16, 0.04]}, "conductivity_mass_in_electron_masses": {"300 K": [1.5, 1.5, 1.5, 2.1], "600 K": [2.1, 2.1, 2.2, 2.9], "900 K": [3.0, 3.0, 3.1, 3.9]}, "seebeck_mass_in_electron_masses": {"300 K": [2.4, 2.4, 2.4, 2.1], "600 K": [2.3, 2.3, 2.2, 2.1], "900 K": [2.2, 2.2, 2.2, 2.0]}, "highest_power_factor_over_relaxation_time_1e10_W_per_m_K2_s": {"300 K": 9.3, "600 K": 15, "900 K": 17}, "doping_at_that_power_factor_per_cm3": {"300 K": 2e+20, "600 K": 4e+20, "900 K": 6e+20}, "seebeck_coefficient_at_that_power_factor_microvolt_per_K": {"300 K": -161, "600 K": -180, "900 K": -189}, "gap_of_these_bands_eV": 5.77}, "structure": {"cell": {"a": 13.365, "b": 9.621, "c": 9.718}, "sites": [["Sc", "8d", 0.119, 0.2493, 0.0342], ["W", "4c", 0, 0.9755, 0.25], ["W", "8d", 0.1444, 0.3959, 0.3809], ["O", "8d", 0.0275, 0.3216, 0.4247], ["O", "8d", 0.0604, 0.1301, 0.8742], ["O", "8d", 0.0904, 0.0828, 0.1689], ["O", "8d", 0.1397, 0.4219, 0.9081], ["O", "8d", 0.1692, 0.3634, 0.2044], ["O", "8d", 0.2392, 0.3212, 0.4853]], "relaxed_in": "r²SCAN", "starting_structure": "a measured one from the Crystallography Open Database"}, "ground_state": {"method": "r²SCAN", "program": "dft", "energy_above_hull_meV_per_atom": 0, "magnetic_order": "none"}, "notes_on_the_results": {"notes": ["The bands are r²SCAN's, corrected by a fit to HSE06's own levels at 33 k-points. Near the edges the fit misses a point that is left out of it by about 1 meV, on average.", "The bands have a gap of 5.77 eV, against a gap of 4.61 eV in r²SCAN.", "These bands leave out spin–orbit coupling, which in so large a cell could need more than the 108 GiB of memory that we gave a run. It would change the coefficient wherever it splits or moves a band's edge. In the DFT code's r²SCAN, the bands have a gap of 4.60 eV with it, and a gap of 4.61 eV without.", "The sums count the calculated bands' states within 1.2 eV of the band edges, with BoltzTraP2's limit on the Fermi function's argument (fd._FD_XMAX) set to 60. For the second set, our script finds the mean squared velocity at each energy in bins of 0.005 meV, on up to eight randomly shifted k-meshes.", "BoltzTraP2 interpolated the bands from 225 k-points that symmetry leaves distinct, and misses further points near the edges by about 2 meV. The crystal's lattice planes lie up to 13.4 Å apart, so each k-point near a band edge was put on a line of 16 across the zone, at right angles to those planes. As a check, the sums were repeated with lines of half as many, and with a Fourier series that is smoother from one line to the next, each time with other random shifts. That changes the given tables of Seebeck coefficients and conductivities by 5% or less, with a coefficient's size taken as at least 86 μV/K and at most 500."]}, "run_times": {"this_property": ["r²SCAN single point with band energies, 4 runs (68 atoms, 8 k-points): from 21 s (bands at 3 k-points) to 62 s (bands at 40 k-points) on 16 vCPUs (AMD EPYC), summing to 2.8 min.", "Gaussian-process model of a hybrid's correction to the bands, 3 runs: 1 to 2 s each on 4 vCPUs (Intel Xeon), summing to 5 s.", "HSE06 single point with band energies, 5 runs (68 atoms, 4 k-points, bands at 6 k-points, light settings): 47 to 60 s each on 32 vCPUs (AMD EPYC), summing to 4.5 min.", "r²SCAN single point with band energies, 4 runs (68 atoms, 8 k-points): from 61 s (bands at 42 k-points) to 2.9 min (bands at 43 k-points) on 16 vCPUs (Intel Xeon), summing to 8.1 min.", "BoltzTraP2, band interpolation and Boltzmann transport, 3 runs (68 atoms, 76 bands): from 34 s (125 irreducible k-points) to 59 s (225 irreducible k-points) on 4 vCPUs (AMD EPYC), summing to 2.2 min.", "Together these used 5.4 vCPU-hours."]}}